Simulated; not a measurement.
{"formula": "TlCl", "space_group": "Pm-3m", "property": "the gap and the moments in HISS, a hybrid with two range separations", "method": {"name": "a middle-range hybrid, starting from the crystal as relaxed in r²SCAN+rVV10", "program": "dft", "run_in": "HISS", "in_general": "HISS has exact exchange only at middle range (Lucero et al., 2012). Spin–orbit coupling and zero-point motion are left out. Allowing for those, in our tests it usually beat HSE06 in main-group semiconductors above 1.5 eV (tetrahedral ones mostly within 0.3), copper and silver halides, and wide-gap ionic crystals, though there it stays too narrow. Narrower gaps were too wide, and transition-metal oxides' by up to 3 eV. The DFT code gives the levels and the moments, and our own scripts find the band edges among them.", "caveats": ["Spin–orbit coupling, which is left out, may narrow this gap. In our tests on 202 insulators with thallium, pooled over methods from PBE and r²SCAN to hybrids and G₀W₀, it took 0.15 eV off the gap in the median, and up to 1.0.", "The authors of HISS fitted its three parameters partly to the band gaps of a small set of solids, and this crystal may have been among them."]}, "notes": ["The DFT code calculated the crystal as relaxed in r²SCAN+rVV10, with no atom moved, in HISS, which has exact exchange only at middle range, on PBE: at most 36%, where two electrons are 0.8 Å apart, and none where they meet or are far apart."], "values": {"band_gap_by_HISS_in_eV": 3.0, "excess_of_the_least_direct_gap_over_the_band_gap_by_HISS_in_eV": 0}, "structure": {"cell": {"a": 3.794}, "sites": [["Tl", "1a", 0, 0, 0], ["Cl", "1b", 0.5, 0.5, 0.5]], "relaxed_in": "r²SCAN+rVV10", "starting_structure": "a measured one from the Crystallography Open Database"}, "notes_on_the_results": {"notes": ["Band gap (HISS): 3.00 eV, direct, at X. Spin–orbit coupling, which is left out, may narrow this gap. In our tests on 202 insulators with thallium, pooled over methods from PBE and r²SCAN to hybrids and G₀W₀, it took 0.15 eV off the gap in the median, and up to 1.0. r²SCAN+rVV10's own gap is 2.36 eV, and direct."]}, "run_times": {"this_calculation": ["HISS single point with band energies (2 atoms, 256 k-points, bands at 1 k-point): 10 s on 16 vCPUs (Intel Xeon)."]}}